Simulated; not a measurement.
{"formula": "TmFe4Si2", "space_group": "Pnnm", "property": "magnetic moments under pressure", "method": {"name": "r²SCAN, from cells of slightly less and more volume with the shape and atoms relaxed, at 0 K", "program": "our DFT code", "known_error": "In our tests of r²SCAN on three strongly magnetic metals, the net moment's fall with pressure was within 12% of the measured one in two of them, but three times too small in YFe₂, and in 29 crystals whose d ln m/d ln V was 1 or more, another meta-GGA found no magnetic order in half, and typically differed by a factor of two in the rest; none of those tests used our PAW files with 4f in the core."}, "notes": ["The remaining notes are on the crystal's structure and ground state.", "Tm is calculated as trivalent, with its 4f electrons held in the core, so their moment and levels are left out. Its PAW file is pslibrary's, regenerated with an added f projector that was set by agreement with VASP.", "r²SCAN puts the magnetic metals Cr, Fe and Co too low in energy beside many of their compounds, so one that has been made can seem unstable, most of all where that element is among its competing phases.", "r²SCAN can give a metal moments that are too large, or that the real one lacks, and can choose the wrong order."], "caution": "The crystal's structure or ground state is in some doubt; see the notes after the results.", "values": {"log_moment_slope_with_log_volume": 0.9, "hydrostatic_bulk_modulus_GPa": 138}, "structure": {"cell": {"a": 6.478, "b": 7.535, "c": 3.992}, "sites": [["Tm", "2a", 0, 0, 0], ["Fe", "4g", 0.1467, 0.3762, 0], ["Fe", "4g", 0.4402, 0.1524, 0], ["Si", "4g", 0.2477, 0.6842, 0]], "relaxed_in": "r²SCAN", "starting_structure": "a calculated one from the Materials Project"}, "ground_state": {"method": "r²SCAN", "program": "our DFT code", "energy_above_hull_meV_per_atom": 12, "magnetic_order_without_4f_moments": "ferromagnetic", "kind_of_order_is_decided_in_this_method": false}, "notes_on_the_results": {"notes": ["With 2% less and more volume (steps of 0.02 in ln V), and the shape and atoms relaxed, in the same magnetic order, the pressure changes by +2.88 and −2.66 GPa, which is a bulk modulus of 138 GPa. Each 1% of volume changes a by 0.43%, b by 0.35% and c by 0.23%.", "The integral of the spin density's size, which is 1.54 μB per atom, changes by −1.87% when squeezed and by +1.73% when stretched, so d ln m/d ln V is 0.90. The net moment changes by −0.145 and +0.132 μB per formula unit.", "The remaining notes are on the crystal's structure and ground state.", "The crystal's relaxation began in space group P4_2/mnm with 14 atoms in the primitive cell, and didn't keep that symmetry.", "The magnetic order is undecided, since the lowest states are too close to rank with confidence."]}, "run_times": {"this_property": ["Our DFT code, r²SCAN relaxation in a fixed cell, 6 runs (14 atoms, 450 k-points, spin-polarised): from 36 s (2 steps) to 75 s (4 steps) on 16 vCPUs (AMD EPYC), summing to 5.3 min."]}}